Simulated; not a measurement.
{"formula": "Pt2GaSb", "space_group": "P-6m2", "property": "Mössbauer parameters", "of": {"nucleus": "121Sb"}, "method": {"name": "r²SCAN", "program": "dft", "known_error": "In our tests its isomer shifts missed 16 measured ones by 0.5 mm/s on average, and its quadrupole couplings missed 83 measured ones of various elements, three of them Sb's, by 10% in the median."}, "notes": ["The parameters are for atoms at rest. Velocities are for the γ ray of 37.13 keV. The coupling is eQVzz, for the ground level's tabulated quadrupole moment Q of −543 mb (Stone, IAEA, INDC(NDS)-0833, 2021).", "The isomer shift is against InSb, from the density at the nucleus by a straight line that is fitted to the measured shifts of 16 sites. In our tests that line put InSb itself at +0.47 mm/s, and not at zero. How well it ranks similar crystals hasn't been tested.", "Spin–orbit coupling is left out, which can move the gradients at and beside Pt and Sb. In our tests it moved some heavy elements' by next to nothing, and Bi's in Bi₂Se₃ by over half."], "values": {"sites": {"Sb": {"isomer_shift_mm_per_s": 0.5, "quadrupole_coupling_mm_per_s": -1.23, "Vzz_1e21_V_per_m2": 2.8, "asymmetry": 0, "Vzz_axis": "along c"}}}, "structure": {"cell": {"a": 4.009, "c": 5.421}, "sites": [["Pt", "2g", 0, 0, 0.2436], ["Ga", "1c", "1/3", "2/3", 0], ["Sb", "1f", "2/3", "1/3", 0.5]], "relaxed_in": "r²SCAN", "starting_structure": "a calculated one, made by putting other elements into a structure from the Materials Project or the Crystallography Open Database and relaxing it with the learned potential PET-OMat"}, "ground_state": {"method": "r²SCAN", "program": "dft", "energy_above_hull_meV_per_atom": 42, "magnetic_order": "none"}, "notes_on_the_results": {"notes": ["By Löwdin's projections, Sb's valence shell holds 1.64 s and 3.18 p electrons, of which the p orbital along the axis of Vzz holds 1.03 electrons, and the two across it 1.07 each on average. These counts move charge from anions to cations, so they compare only between sites with like neighbours, and to about 0.03 electron. In our tests an imbalance of under 0.2 electron followed the gradient poorly. In a few test crystals an s electron was worth about −19 mm/s of shift, and a p electron +1."]}, "run_times": {"this_property": ["r²SCAN single point with electric field gradients (4 atoms, 16,464 k-points): 16 s on 16 vCPUs (AMD EPYC).", "r²SCAN single point with electric field gradients (4 atoms, 6,000 k-points): 23 s on 4 vCPUs (AMD EPYC).", "r²SCAN single point (4 atoms, 3,468 k-points): 24 s on 4 vCPUs (AMD EPYC).", "Together these used 7.4 vCPU-minutes."]}}